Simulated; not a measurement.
{"formula": "La2EuH8", "space_group": "Immm", "property": "band gap", "method": {"name": "HSE06, without phonons or spin–orbit coupling", "program": "our DFT code", "known_error": "In our tests on three rock-salt chalcogenides of divalent europium, HSE06's gap was 1 to 1.5 eV narrower than the measured one, and we have no test on its other compounds."}, "notes": ["The least direct gap is taken within one spin.", "With divalent europium this gap depends on the code: VASP's is usually about 0.3 eV narrower than our DFT code's.", "HSE06's band edges were sought on its k-mesh, at points where the ground state's bands lie at or near their edges, and where its own levels pointed to a narrower gap. So a place that symmetry doesn't fix is usually taken from those bands, and is only rough.", "HSE06 with spin–orbit coupling isn't set up here for magnets.", "Coordinates of k are in the reciprocal axes of the conventional cell.", "The remaining notes are on the crystal's structure and ground state.", "r²SCAN can make the volume of a compound of divalent Eu 5% too small.", "r²SCAN can choose the wrong magnetic order in a metal."], "caution": "The crystal's structure or ground state is in some doubt; see the notes after the results.", "values": {"band_gap_eV": 0.83, "gap_type": "indirect", "valence_top_at": "Γ", "conduction_bottom_at": "near k = (0.41, 0, 1)", "least_direct_gap_eV": 1.21, "least_direct_gap_at": "near k = (0.41, 0, 1)", "band_gap_with_spin_orbit_eV": null}, "structure": {"cell": {"a": 3.994, "b": 5.516, "c": 11.915}, "sites": [["La", "4i", 0, 0, 0.3236], ["Eu", "2a", 0, 0, 0], ["H", "4h", 0, 0.2251, 0.5], ["H", "4j", 0.5, 0, 0.1787], ["H", "8l", 0, 0.2689, 0.1544]], "relaxed_in": "r²SCAN", "starting_structure": "a guess, made by putting other elements into another crystal's structure, and relaxing or resizing it with learned potentials"}, "ground_state": {"method": "r²SCAN", "program": "our DFT code", "energy_above_hull_meV_per_atom": 0, "band_gap_eV": 0.0, "magnetic_order": "ferromagnetic"}, "notes_on_the_results": {"notes": ["Both edges belong to the majority spin.", "The structure was relaxed as a metal's, since r²SCAN leaves it no gap.", "The remaining notes are on the crystal's structure and ground state.", "r²SCAN puts europium's filled 4f states too high, which often closes a gap, and then makes its magnetic order unreliable. In that functional the crystal's electrons nearly fill whole bands, so the real one may well be a semiconductor."]}, "run_times": {"this_property": ["Our DFT code, HSE06 single point with band energies (11 atoms, 135 k-points, bands at 13 k-points, spin-polarised): 24 s on 16 vCPUs (Intel Xeon).", "Our DFT code, PBEsol+U single point (11 atoms, 32 k-points, spin-polarised): 8 s on 4 vCPUs (Intel Xeon).", "Our DFT code, HSE06 single point (11 atoms, 135 k-points, spin-polarised): 34 s on 16 vCPUs (Intel Xeon).", "Together these used 16 vCPU-minutes."]}}